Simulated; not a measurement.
{"material": "amorphous Zr₃₇La₃₁Al₂₅Si₇ oxide", "nominal_atomic_percent": {"Al": 9.19, "La": 11.4, "O": 63.24, "Si": 2.57, "Zr": 13.6}, "how_its_cells_were_made": "The learned potential PET-MAD-S 1.6 cooled 6 melts of about 99 atoms (starting temperature 3900 to 4300 K) at 86 to 96 K/ps, with its pressure corrected to DFT's, to 45% of their starting temperature, and then to 300 K in a few ps. VASP, in r²SCAN+rVV10 without spin, then relaxed each glass's atoms and volume at 0 K. Springs kept the hot anions from pairing. So fast a quench leaves more disorder than a real glass has, and the composition may really crystallise or unmix.", "cell": "Number 6 of 6. One cell's values scatter about the glass's.", "atoms_in_the_cell": {"Al": 9, "La": 11, "O": 62, "Si": 2, "Zr": 14}, "structure": {"method": "A learned potential's quench, last relaxed in r²SCAN+rVV10 by our DFT code.", "cubic_cell_side_angstrom": 10.967, "positions_angstrom": {"Al": [[1.1, 7.73, 4.31], [3.98, 3.24, 9.29], [9.59, 7.44, 5.69], [5.39, 10.56, 3.4], [6.83, 7.73, 4.59], [1.81, 1.4, 6.97], [10.88, 10.1, 5.65], [8.29, 6.27, 8.17], [0.84, 8.01, 0.19]], "La": [[10.69, 2.32, 4.13], [6.63, 8.29, 10.86], [8.7, 5.9, 1.97], [7.22, 2.22, 2.52], [10.41, 3.31, 8.24], [7.49, 10.97, 5.7], [1.55, 5.0, 1.38], [1.9, 8.59, 7.95], [1.26, 0.6, 10.43], [1.81, 4.87, 5.52], [9.16, 9.87, 2.51]], "O": [[7.96, 8.06, 1.73], [0.23, 10.26, 1.4], [5.42, 3.86, 10.12], [4.11, 3.37, 4.41], [2.8, 4.47, 9.93], [7.22, 10.94, 3.18], [2.14, 7.95, 5.71], [10.84, 6.59, 4.78], [6.61, 1.49, 0.22], [3.51, 3.4, 1.26], [7.32, 6.02, 4.11], [6.97, 5.76, 0.32], [6.14, 1.03, 7.6], [1.16, 5.18, 7.89], [1.58, 6.78, 10.02], [10.83, 6.89, 1.16], [8.74, 6.14, 6.51], [5.73, 10.42, 9.75], [9.15, 5.15, 9.21], [1.25, 2.71, 5.98], [8.48, 8.42, 4.74], [8.35, 10.07, 10.4], [1.13, 10.76, 6.69], [2.29, 8.73, 0.98], [3.44, 6.47, 8.22], [0.32, 3.03, 0.7], [8.2, 7.86, 8.84], [8.65, 3.56, 0.62], [9.74, 0.24, 4.92], [1.25, 1.9, 8.56], [10.33, 8.72, 6.74], [1.72, 1.03, 3.58], [6.04, 4.46, 5.81], [3.87, 6.0, 5.45], [6.69, 5.59, 8.44], [5.19, 0.76, 4.88], [4.62, 7.0, 0.35], [3.95, 1.55, 9.77], [3.55, 1.31, 6.92], [0.44, 9.35, 4.07], [2.79, 10.23, 9.22], [7.25, 2.41, 5.12], [5.18, 9.64, 1.52], [3.61, 9.5, 3.57], [2.81, 0.59, 1.25], [4.12, 9.28, 7.05], [8.95, 3.95, 3.49], [8.7, 10.91, 7.88], [9.74, 1.49, 10.24], [7.95, 2.7, 8.74], [5.26, 7.33, 3.58], [5.96, 9.34, 4.7], [4.96, 1.18, 2.43], [2.1, 7.17, 3.05], [0.24, 9.1, 9.82], [6.08, 4.31, 2.38], [5.94, 7.27, 6.16], [3.84, 5.66, 2.37], [9.47, 1.48, 1.98], [4.29, 3.76, 7.61], [1.54, 3.8, 3.33], [9.72, 3.54, 6.09]], "Si": [[9.81, 2.37, 0.65], [2.22, 5.68, 9.01]], "Zr": [[4.39, 10.94, 8.2], [3.18, 2.33, 2.87], [5.09, 5.69, 7.22], [1.81, 10.26, 2.56], [9.43, 9.38, 8.89], [5.0, 5.02, 0.79], [7.49, 0.81, 9.39], [8.13, 4.34, 5.27], [7.47, 4.2, 9.95], [5.19, 2.38, 5.99], [3.81, 7.82, 2.04], [4.81, 0.49, 0.46], [4.17, 8.26, 5.32], [5.22, 5.28, 3.97]]}}, "density": {"method": "The volume that VASP's r²SCAN+rVV10 gave after the learned potential's quench.", "known_error": "It was 4% from the measured density (root mean square) in 45 oxide glasses and dense films.", "g_per_cm3": 5.16}, "thermal_conductivity": {"method": "Calculated by the harmonic theory of Allen and Feldman, in r²SCAN+rVV10 without spin, by our plane-wave PAW DFT code. That relaxed the cell's atoms again at its volume, to 0.003 eV/Å, and found its force constants by perturbation theory, at 500 eV and Γ. They were interpolated to 4×4×4 wavevectors, with the long-ranged forces of the Born charges. A mode's diffusivity sums its couplings to the others by the heat flux, and we gave that sum's delta function a Gaussian's standard deviation of 1.2 meV, which is four spacings of the lower half of the modes. The modes have Bose–Einstein statistics, and the structure is frozen at every temperature. Anharmonicity, the long free paths of sound waves, any electrons' heat and a film's interfaces are left out.", "known_error": "It usually reads low, and it failed its check on films. For about 55 bulk oxide glasses at room temperature, it gave a median 0.8 of the measured value, and 0.65 to 1.1 for eight in ten. About a quarter of those were measured as diffusivities, which we multiplied by our own heat capacities. For 19 oxide and nitride films the median was 0.8 too, but that range was 0.5 to 1.6, and it predicted the changes between one laboratory's films no better than assuming none. In–Zn and In–Ga–Zn oxides read 0.45 to 0.75, and no oxide of Hf or Zr could be checked. Other temperatures are nearly unchecked, and the cold values can be much lower still, as Si₃N₄'s was at 100 K.", "at_300_k_w_per_m_k": 0.818, "along_x_y_and_z_at_300_k_w_per_m_k": [0.825, 0.813, 0.817], "by_temperature_w_per_m_k": {"100 K": 0.404, "150 K": 0.565, "200 K": 0.68, "250 K": 0.761, "300 K": 0.818, "400 K": 0.889, "500 K": 0.928, "600 K": 0.952}}, "dielectric_response": {"method": "Perturbation theory in r²SCAN+rVV10 by our DFT code, on a shifted 2×2×2 mesh, with the ions' part from the harmonic modes at Γ. One soft mode can dominate that part in a cell.", "known_error": "These weren't themselves checked against measurements. In 356 oxide cells both constants were a median 2% above those of a method in VASP, whose static constant erred by about 25% against measured oxides. That one was 1.6 to 1.8 times too high for five of nine films with much La or Zr, and only 0.4 to 0.6 of the four highest measured constants, those of Nb₂O₅, SrTa₂O₆, LaLuO₃ and a bismuth borate.", "electronic_dielectric_constant": 3.92, "static_dielectric_constant": 17.8, "mean_born_charges_e": {"Al": 2.91, "La": 4.14, "O": -2.35, "Si": 3.27, "Zr": 4.8}}, "run_times": ["r²SCAN+rVV10 relaxation, perturbation theory with a field and Allen–Feldman sums in our DFT code (98 atoms): 479 s on 16 vCPUs (AMD EPYC)."]}